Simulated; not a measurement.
{"molecule": "TaMeCl", "what": "The cross section and rate for the ionisation of chloro(methyl)tantalum by electrons, with its polarisability, in the gas", "formula": "CH3ClTa", "ligands": {"Me": "methyl"}, "about": "Each species is calculated as one molecule in vacuum, in its lowest form found. Molecules are chosen to fill series, and some have never been made.", "series": ["The ions of MMeCl, in the gas", "The ions of TaClX, in the gas", "The ions of TaMe₂₋ₙClₙ, in the gas", "The ions of TaMeClₙ, in the gas"], "method": {"structure": "The lowest form found of the neutral, a quartet, from starts that the learned potential OrbMol-v2 proposed. It was relaxed in ωB97X-D3(BJ), in PySCF.", "cross_section": "The binary-encounter-Bethe (BEB) model of Kim and Rudd (Phys. Rev. A 50, 3954), a formula with no fitted constant, on the binding and kinetic energies of Hartree–Fock orbitals from PySCF 2.15.1. Those are in def2-TZVP. The level with the largest share (83%) of the orbital that ωB97X-D3(BJ)'s ion lacks is moved to ωB97M-V's vertical ionisation energy, as is any that lies above that, and the others keep Hartree–Fock's energies, which are often too deep. The rates depend strongly on those levels, so they're rougher than the peak. It's the total over all the ions that a collision gives, but leaves out excitation followed by autoionisation. Orbitals of like energies are listed together. Atoms beyond Ne have that basis uncontracted, and SBKJC core potentials, after Huo and Kim (Chem. Phys. Lett. 319, 576). Ionisation from those cores is left out.", "on_G₀W₀'s_levels": "The same sum, on ωB97X-D3(BJ)'s orbitals in that basis, with their binding energies from PySCF's G₀W₀ (density-fitted, by analytic continuation), and with no level moved. Each estimates a band of the photoelectron spectrum, without spin–orbit coupling, though beyond about 20 eV a real band often breaks up into satellites. Levels that DFT puts deeper than 40 eV only keep DFT's energies, and are marked so. A level's make-up is Löwdin's, in the free atoms' orbitals. Each spin has levels of its own, which only roughly stand for the ion's multiplets.", "dipole_and_polarisability": "ωB97M-V without its VV10 term, in PySCF, with all electrons in x2c-TZVPPall and diffuse functions. The polarisability is the electronic part alone, from the dipole in small static fields."}, "checks_against_measurements": ["On 1 measured peak cross section of a transition metal's compound, BEB on Hartree–Fock's levels is off by 0.30 Å² (2.0%), but that is too few to judge. BEB on G₀W₀'s levels is off by 9.7%.", "The rates, and the cross sections away from the peak, aren't checked.", "On 23 measured first photoelectron bands of transition metals' compounds (mostly closed shells), G₀W₀ is off by a mean of 0.25 eV (2.6%) and at most 0.7 eV, which passes the limit of 5% that was set beforehand. Their deeper levels aren't checked.", "On 16 measured polarisabilities (of hydrides, halides, three metallocenes and OsO4), ωB97M-V is off by a mean of 0.31 Å³ (3.6%), which passes the limit of 6% that was set beforehand, as do its trends. It had no case like this one, so this counts as unchecked."], "doubts": ["Some of these results are doubtful; see the notes after them."], "vertical_ionisation_energy_eV": {"ωB97M-V": 7.34, "PBE0-D3(BJ)": 7.39, "r²SCAN-D4": 7.33, "B2GP-PLYP-D3(BJ)": 7.29, "CCSD(T)": 7.39}, "Hartree–Fock_orbitals_[binding_eV,kinetic_eV,electrons]": [[8.6, 30.8, 1, "moved to the ionisation energy"], [8.9, 37.7, 1], [9.1, 28.7, 1], [11.1, 31.0, 2], [12.6, 22.5, 4], [13.9, 25.2, 2], [14.9, 24.8, 4], [25.0, 33.0, 2], [28.8, 15.6, 2], [46.6, 47.6, 2], [48.3, 46.0, 1], [50.6, 45.7, 3], [86.5, 36.1, 1], [88.8, 35.4, 1], [304.6, 435.9, 2]], "BEB_cross_section_Å²": {"8 eV": 0.0924, "10 eV": 0.553, "12 eV": 1.24, "15 eV": 2.79, "20 eV": 5.69, "30 eV": 9.1, "50 eV": 11.4, "70 eV": 11.7, "100 eV": 11.1, "200 eV": 8.58, "500 eV": 4.93, "1000 eV": 2.96}, "its_peak": {"eV": 66, "Å²": 11.7}, "BEB_rate_coefficient_for_Maxwellian_electrons_m³_per_s": {"kT = 2 eV": {"value": 7.1e-16, "with_the_methods'_highest_and_lowest_ionisation_energies": [7e-16, 7.3e-16]}, "kT = 3 eV": {"value": 4.3e-15, "with_the_methods'_highest_and_lowest_ionisation_energies": [4.2e-15, 4.3e-15]}, "kT = 5 eV": {"value": 2.2e-14, "with_the_methods'_highest_and_lowest_ionisation_energies": [2.2e-14, 2.2e-14]}, "kT = 10 eV": {"value": 9.7e-14, "with_the_methods'_highest_and_lowest_ionisation_energies": [9.7e-14, 9.7e-14]}}, "on_G₀W₀'s_levels": {"G₀W₀_levels_[binding_eV,kinetic_eV,electrons,make-up]": [[7.3, 36.7, 2, "92% Ta 5d"], [8.4, 24.1, 1, "48% Ta 5d, 48% Ta 6s"], [10.4, 31.4, 2, "62% C 2p"], [12.0, 22.8, 4, "88% Cl 3p"], [13.1, 25.5, 2, "70% Cl 3p"], [14.2, 25.4, 4, "55% C 2p, 35% H 1s"], [21.9, 33.8, 2, "51% C 2s, 41% H 1s"], [24.4, 15.7, 2, "90% Cl 3s"], [43.2, 47.1, 2, "100% Ta 5p", "DFT's"], [45.1, 46.1, 4, "98% Ta 5p", "DFT's"], [78.9, 36.4, 2, "98% Ta 5s", "DFT's"], [278.9, 435.5, 2, "99% C 1s", "DFT's"]], "BEB_cross_section_Å²": {"8 eV": 0.163, "10 eV": 0.875, "12 eV": 1.76, "15 eV": 3.78, "20 eV": 6.93, "30 eV": 10.6, "50 eV": 13.0, "70 eV": 13.2, "100 eV": 12.4, "200 eV": 9.49, "500 eV": 5.41, "1000 eV": 3.24}, "its_peak": {"eV": 63, "Å²": 13.3}, "BEB_rate_coefficient_for_Maxwellian_electrons_m³_per_s": {"kT = 2 eV": 1e-15, "kT = 3 eV": 5.8e-15, "kT = 5 eV": 2.8e-14, "kT = 10 eV": 1.2e-13}, "agreement": "Its first level, at 7.30 eV, is 2% below ωB97M-V's vertical ionisation energy without its spin–orbit shift. Its peak is 13% above that on Hartree–Fock's levels, and its rate at kT = 3 eV is 36% above theirs."}, "in_ωB97M-V": {"dipole_moment_D": 1.9, "mean_polarisability_Å³": 12.0}, "atoms_in_ωB97X-D3(BJ)_Å": "Ta 0.000 0.000 0.000; C -0.410 0.667 -2.002; H -1.455 1.014 -2.038; H -0.258 -0.043 -2.818; H 0.224 1.549 -2.192; Cl 0.681 -1.898 1.122", "notes_on_the_results": {"doubts": ["The methods disagree on the spin of TaMeCl: the doublet is lower in ωB97M-V, by up to 0.07 eV. The relaxed TaMeCl is taken as the quartet in every method."]}, "run_times": ["ωB97X-D3(BJ) relaxations of a neutral species, with its vibrations, and its single points in four functionals and with spin–orbit coupling, and its ions at that structure, its Hartree–Fock orbitals and its dipole in small fields, in PySCF (6 atoms): 1,159 s on 4 vCPUs (AMD EPYC).", "ωB97X-D3(BJ) single points of a neutral and its cation, with the neutral's Hartree–Fock orbitals and G0W0 levels, in PySCF (6 atoms): 43 s on 4 vCPUs (Intel Xeon)."]}